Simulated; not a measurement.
{"formula": "Sr2V2O7", "space_group": "Cmc2_1", "property": "band gap", "method": {"name": "HSE06, without phonons or spin–orbit coupling, but for the values that name the coupling", "program": "dft", "known_error": "In our tests on 25 oxides of early transition metals to which it gave 2 to 4 eV, HSE06 missed the measured gap, mostly an edge of absorption, by 0.4 eV on average, and was usually too wide."}, "notes": ["Coordinates of k are in the reciprocal axes of the conventional cell."], "caution": "The crystal's structure or ground state is in some doubt; see the notes after the results.", "structure": {"cell": {"a": 3.704, "b": 25.647, "c": 5.846}, "sites": [["Sr", "4a", 0, 0.0489, 0], ["Sr", "4a", 0, 0.1983, 0.3707], ["V", "4a", 0, 0.334, 0.4077], ["V", "4a", 0, 0.4333, 0.0029], ["O", "4a", 0, 0.0556, 0.5521], ["O", "4a", 0, 0.1532, 0.9677], ["O", "4a", 0, 0.2843, 0.6091], ["O", "4a", 0, 0.3005, 0.1673], ["O", "4a", 0, 0.3826, 0.8276], ["O", "4a", 0, 0.4047, 0.3032], ["O", "4a", 0, 0.4863, 0.811]], "relaxed_in": "r²SCAN", "starting_structure": "a guess, made by putting other elements into another crystal's structure, and relaxing or resizing it with learned potentials"}, "values": {"band_gap_eV": 2.81, "gap_type": "indirect", "valence_top_at": "zone-boundary point k = (0.5, 0.5, 0)", "conduction_bottom_at": "Γ", "least_direct_gap_eV": 3.51, "least_direct_gap_at": "zone-boundary point k = (0.5, 0.5, 0)", "band_gap_with_spin_orbit_eV": 2.81}, "measured": ["Measured on Sr2V2O7 (P-1): band gap 2.97 eV (powder, UV-visible absorption edge)."], "ground_state": {"method": "r²SCAN", "program": "dft", "energy_above_hull_meV_per_atom": 92, "band_gap_eV": 1.68, "magnetic_order": "none"}, "notes_on_the_results": {"notes": ["Spin–orbit coupling doesn't change the gap in r²SCAN on this structure, and so is taken not to change HSE06's.", "The remaining notes are on the crystal's structure and ground state.", "The crystal lies 92 meV per atom above another structure of this formula, in space group P4_1."]}, "run_times": {"this_property": ["HSE06 single point (22 atoms, 48 k-points): 29 s on 16 vCPUs (AMD EPYC).", "r²SCAN+SOC single point with band energies (22 atoms, 48 k-points, with a search for the band edges over many further k-points): 79 s on 16 vCPUs (AMD EPYC).", "Together these used 29 vCPU-minutes.", "Of these, the runs added for a study of the band edges with spin–orbit coupling (methods run: r²SCAN+SOC) used 21 vCPU-minutes.", "A calculation may also rest on runs that weren't added for it."]}}